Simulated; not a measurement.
{"formula": "SrSc2In2", "space_group": "P4/mbm", "property": "magnetic ordering temperature, exchange couplings and magnons", "method": {"name": "r²SCAN linear response, with a classical Monte Carlo", "program": "The DFT code and UppASD 6.0.2"}, "notes": ["The spins are turned slightly, with all the electrons free to relax, and the energy is mapped on E = −Σ J e·e over pairs of unit vectors, so a positive J favours parallel spins.", "The model leaves out anisotropy, which can hold a collinear order against a small gain.", "The Curie–Weiss temperature is much rougher than an ordering temperature, and can have the wrong sign where couplings compete.", "A coupling's neighbours are the number of such pairs that an atom of its first site has, on average.", "The remaining notes are on the crystal's structure and ground state.", "r²SCAN can give a metal moments that are too large, or that the real one lacks, and can choose the wrong order."], "caution": "Some of these results are doubtful; see the notes after them.", "structure": {"cell": {"a": 8.957, "c": 3.263}, "sites": [["Sr", "2a", 0, 0, 0], ["Sc", "4g", 0.1195, 0.6195, 0], ["In", "4h", 0.3242, 0.8242, 0.5]], "relaxed_in": "r²SCAN", "starting_structure": "a calculated one from the Alexandria database"}, "values": {"curie_temperature_K": null, "mean_field_temperature_K": null, "curie_weiss_temperature_K": 178, "model_keeps_the_order": false, "magnon_bandwidth_meV": null, "mean_spins_with_what_they_induce_μB": {"Sc": 0.41}, "chief_couplings": [{"pair": "Sc–Sc", "distance_Å": 3.03, "neighbours": 1, "J_meV": 16.5}, {"pair": "Sc–Sc", "distance_Å": 3.26, "neighbours": 2, "J_meV": 9.3}, {"pair": "Sc–Sc", "distance_Å": 4.45, "neighbours": 2, "J_meV": 2.3}, {"pair": "Sc–Sc", "distance_Å": 5.05, "neighbours": 4, "J_meV": 1.0}, {"pair": "Sc–Sc", "distance_Å": 6.01, "neighbours": 8, "J_meV": -0.17}, {"pair": "Sc–Sc", "distance_Å": 6.53, "neighbours": 2, "J_meV": 1.6}]}, "ground_state": {"method": "r²SCAN", "program": "dft", "energy_above_hull_meV_per_atom": 92, "magnetic_order": "ferromagnetic", "kind_of_order_is_decided_in_this_method": false}, "notes_on_the_results": {"notes": ["In this calculation it is a metal.", "All of one atom's couplings add up to: Sc +45.9 meV. The model fades them out between 12 and 24 Å, and each sum is of the faded ones, though the chief couplings are given whole.", "Cooled in UppASD, the model ends in a spiral with a period of about 25 Å, 0.98 meV per spin below this order. That gain is 4.1% of the cooled state's energy. In that state the Sc–Sc pairs at 5.05 Å that are parallel in this order have a mean cosine of +0.40, and the Sc–Sc pairs at 7.14 Å that are parallel in this order have a mean cosine of +0.16.", "In a classical Monte Carlo (UppASD) the cooled state orders at 81 K, against 185 K in mean field. Since that state isn't the collinear order that was calculated, neither of its temperatures is given as a value. Couplings from small turns may not hold so far from the calculated order, so they suggest only that turning some spins would lower it. Moments this small change their size as they turn, which the model leaves out, so the temperatures may be wrong by a factor of two or more.", "The response is on a k-mesh of 324 points, with a smearing of 0.1 eV.", "A metal's distant couplings converge slowly. In our test on 142 metals of up to 16 atoms, by the force theorem, a k-mesh 1.5 times as fine, with the couplings faded out by 36 Å, changed the mean-field temperature by a median 1%. It changed those stiffnesses and magnon speeds that we would give as values by a median 3%, and one in ten by over 14%, and it reversed the order's stability against small turns in 9 of the metals.", "The remaining notes are on the crystal's structure and ground state.", "The magnetic order is undecided, since the lowest states are too close to rank with confidence."]}, "run_times": {"this_property": ["r²SCAN single point (10 atoms, 72 k-points, spin-polarised, light settings): 8 s on 4 vCPUs (AMD EPYC).", "r²SCAN single point with exchange couplings (10 atoms, 324 k-points, spin-polarised): 33 min on 8 vCPUs (Intel Xeon).", "UppASD, classical Heisenberg Monte Carlo temperature scan with the model's ground state (4 spins and 1,776 couplings per cell, supercells of some thousands of spins): 23 min on 2 vCPUs (Intel Xeon).", "Together these used 5.2 vCPU-hours."]}}